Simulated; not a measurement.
{"title": "Selective deposition: the packing of a layer of Si(nPr)(OMe)₃ [trimethoxy(propyl)silane] on bare cubic TaN(100), distorted", "series": [{"series": "Selective deposition: a layer of Si(nPr)(OMe)₃ [trimethoxy(propyl)silane] on each surface", "what_changes": "the surface"}, {"series": "Selective deposition: a layer of each inhibitor on bare cubic TaN(100), distorted", "what_changes": "the inhibitor"}], "layer": "a layer of SiC₆H₁₅O₃ from Si(nPr)(OMe)₃, held by Si–N, O–Ta and C–Ta bonds", "equation": "Si(nPr)(OMe)₃ → SiC₆H₁₅O₃* + ½ H₂", "notation": "A star marks what is bound to the surface.", "method": {"slab": "The slab was cut from the bulk crystal, with 3 atomic layers. The lowest is held at the bulk's places. The best arrangements from annealing with the learned potential PET-MAD-S were at most 0.01 eV lower in DFT. For this record DFT relaxed all but the 32 held atoms of the slab's 96 (Ta₄₈N₄₈), in a periodic cell of 12.41 by 12.41 Å at 90° (1.54 nm²) that is 25 Å high.", "dft": "Plane-wave PAW DFT, with a cutoff of 540 eV (around which the plane waves fade out), a 3×3 mesh of k-points centred on Γ, Gaussian smearing of 0.2 eV and a dipole correction. Each gas is one molecule in a box, at the same cutoff. Structures were converged on r²SCAN+rVV10's own forces, nearly always to 0.04 eV/Å, and to 0.1 unless a doubt says otherwise, by our optimiser, in which a learned potential only chooses the next point. Each energy is then a single point with a search for lower electronic states, magnetic ones included. The values in optB88-vdW, rev-vdW-DF2 and RPBE are such single points on r²SCAN+rVV10's structures, and not those methods' own minima or saddles. RPBE has no dispersion term, so can put a state that dispersion binds, as it does a large adsorbed molecule, far too high.", "form": "Its form is the product of a first reaction on the clean face: scission of one of its C–H bonds on the face's metal atoms. Our rule on r²SCAN+rVV10's rates picked it as the likeliest to last, of the forms that were calculated. The hydrogen that it leaves on the face is taken to go as H₂, with no barrier calculated. The fragment may well go on to lose more, which this layer leaves out.", "search": "Molecules were added one at a time, from 261 starts in all, which the potential PET-MAD (PET-MAD-S 1.6, learned from r²SCAN without spin), with D3(BJ) added, relaxed and ranked. In that search each took the lowest site that was left, and the earlier ones kept theirs, though DFT may have preferred other sites at each coverage. That potential would flatten this face, so its forces on the face's atoms were shifted to vanish at DFT's structure. The best were also annealed from 450 K with a second learned potential. At each listed coverage DFT took a few steps from the best few of each search, and relaxed the lowest. A lower packing may exist."}, "known_errors": ["This method's transition states missed our check against measurements: r²SCAN+rVV10 put 18 of 19, mostly of small molecules on silicon and metals, lower against the gas than experiments do, and was off by 0.38 eV on average (76% of their mean size, or 3.7 decades in a rate at 250 °C), and rev-vdW-DF2 by 0.30 eV (59%). A second check judged r²SCAN+rVV10's mean errors by pass marks that we fixed beforehand. Its measurements are mostly of small molecules, and its desorptions mostly of weakly bound ones, near 200 K. The 55 free-energy barriers to desorption from metals were 22% off, mostly too high, which passes, but is no better than guessing one value for all (rev-vdW-DF2 was 30% off, mostly too low, and misses). Without Au and Ag r²SCAN+rVV10's error is 32%, which would miss. The 31 on bare oxides and graphite were 18% off, which passes (rev-vdW-DF2 was 29% off, and misses). The 20 prefactors of desorption were 1.5 decades off, mostly too high, which only just passes, but is no better than guessing one value for all. The 16 free-energy barriers to a first reaction on metals were 26% off, mostly too low, which misses (rev-vdW-DF2 was 26% off, mostly too low, and misses). The 14 free-energy barriers to a layer's decomposition on metals were 51% off, mostly too high, which misses, and is no better than guessing one value for all (rev-vdW-DF2 was 50% off, and misses). The worst was four times too high, in a perfect layer that left its fragments no free site, and 3 more layers gave no value. The 10 chances that a precursor reacts at a collision were 4.2 decades off, too high in 8, which misses, and is no better than guessing one value for all (rev-vdW-DF2 was 4.0 decades off, too high in 8, and misses). About half of those references are our estimates from the dose that saturates a face, whereas the calculation is for its best site. The 12 chances that H₂ or CH₄ reacts at a collision with a metal were 1.6 decades off, too high in 12, which passes (rev-vdW-DF2 was 1.0 decades off, too high in 10, and passes). The 43 full layers' densities were 27% off, which misses. On metals the outcome was right for 42 of 43 molecules that react on heating, and 18 of 27 that leave whole, which misses. Another 5 of its slowest cases hadn't ended. No rate was checked for a precursor of Mo, Ru or Hf, on a native oxide, or for any precursor on a layer.", "Of 30 random early layers that were searched again, twice as hard and from another seed, 28 (nine on conductors) were compared in r²SCAN+rVV10, as the other two had since been given another form. The full layer's count changed in 10 (36%), by one molecule in seven and by two in three, so its density is rough. At the same coverage the mean energy of adding moved by 0.05 eV on average (4% of its mean size), either way. The first molecule's moved by over 0.1 eV in five, and by 0.69 eV (32%) at most.", "Real cubic TaN has vacancies. This perfect, thin slab distorts, which lifts one top N in four and lowers the energy by about 0.17 eV for each top Ta. That pattern is this cell's, not a measured one, and an adsorbate can change it.", "Every molecule takes one form, that of the first on the clean face, and counts only if it lies about as close to the face as that. Later reactions, such as further bonds to the face or cross-links, are left out, as are the barriers to adding each molecule. The cell holds a whole number of molecules, so the density comes in steps of 0.65 per nm². A real layer has disorder and gaps that so small a cell can't show.", "Energies are electronic ones, extrapolated to no smearing, with no zero-point, thermal or entropy terms and no spin–orbit coupling. They hold for this slab and coverage, and the slab's size wasn't varied for this case.", "These are calculated steps on ideal slabs, and no forecast of whether or where a film grows, even where the methods agree. A rule that we built on such steps called 22 of 50 published cases of selective deposition rightly (44%), where always saying “no selectivity” gets 25.", "The TaN(100) slab isn't in its lowest form. The values here count from the slab as it was prepared, unless they say otherwise. We didn't test whether a state has taken a lower form.", "Our TaN(100) has only three planes, which may be too few. "], "doubts": ["Some of these results are doubtful; see the notes after them."], "coverages": {"about": "An energy of adding is the equation's, for each molecule that was added since the row before, and is negative where that is favourable. Heights are those of each molecule's top atom above the clean face's four highest heavy atoms. The hidden share and the widest opening (a circle's diameter) are of the molecules' van der Waals spheres, seen from straight above. The spacing is the mean distance to the nearest molecule's foot. Charges are Bader's, for each molecule's largest fragment. All but the energies are r²SCAN+rVV10's.", "in_order": [{"molecules": 0, "per_nm2": 0.0, "dipole_e_Å": 0.33, "cell's_moment_muB": 0.1, "work_function_eV": 3.34}, {"molecules": 1, "per_nm2": 0.6, "energy_of_adding_eV": {"r²SCAN+rVV10": -3.09, "rev-vdW-DF2": -2.54, "optB88-vdW": -2.7, "RPBE": 0.22}, "bonds_to_the_face": {"Si–N": {"for_each_molecule": 1.0, "mean_Å": 1.77}, "C–Ta": {"for_each_molecule": 1.0, "mean_Å": 2.36}, "O–Ta": {"for_each_molecule": 3.0, "mean_Å": 2.17}}, "heights_Å": [3.7], "spacing_Å": 12.4, "hidden_share": 0.38, "widest_opening_Å": 7.3, "charge_e": -0.47, "dipole_e_Å": 0.82, "cell's_moment_muB": 0.2, "work_function_eV": 2.75}, {"molecules": 2, "per_nm2": 1.3, "is": "the full layer", "bonds_to_the_face": {"Si–N": {"for_each_molecule": 1.0, "mean_Å": 1.78}, "C–Ta": {"for_each_molecule": 1.0, "mean_Å": 2.36}, "O–Ta": {"for_each_molecule": 3.0, "mean_Å": 2.18}}, "heights_Å": [3.6, 4.6], "spacing_Å": 8.7, "hidden_share": 0.72, "widest_opening_Å": 3.8, "charge_e": -0.5, "dipole_e_Å": 1.07, "cell's_moment_muB": 1.2, "work_function_eV": 2.46}, {"molecules": 3, "per_nm2": 1.9, "is": "one more than the full layer", "bonds_to_the_face": {"Si–N": {"for_each_molecule": 1.0, "mean_Å": 1.76}, "C–Ta": {"for_each_molecule": 1.0, "mean_Å": 2.34}, "O–Ta": {"for_each_molecule": 3.0, "mean_Å": 2.19}}, "heights_Å": [4.5, 4.5, 5.0], "spacing_Å": 6.2, "hidden_share": 0.89, "widest_opening_Å": 3.5, "charge_e": -0.49, "dipole_e_Å": 1.15, "cell's_moment_muB": 0.7, "work_function_eV": 2.29}]}, "full_layer": {"criterion": "By our own criterion the layer is full once further molecules would each gain over 1.8 eV less than the first, on average. That is, roughly and within bounds of our own, how much more weakly a molecule could bind and still be taken up and stay at 200 °C.", "molecules": 2, "per_nm2": 1.3, "count_by_each_method_among_the_listed_coverages": {"r²SCAN+rVV10": 2, "rev-vdW-DF2": 2, "optB88-vdW": 2, "RPBE": 2}}, "values": [{"quantity": "the energy of adding the first molecule", "eV": {"r²SCAN+rVV10": -3.09, "rev-vdW-DF2": -2.54, "optB88-vdW": -2.7, "RPBE": 0.22}, "agreement": "The slab's 3 methods with dispersion agree on the sign, and span 0.55 eV, or 18% of r²SCAN+rVV10's value. RPBE, without dispersion, has the opposite sign to r²SCAN+rVV10."}, {"quantity": "the mean energy of adding a molecule, up to the full layer", "eV": {"r²SCAN+rVV10": -2.99, "rev-vdW-DF2": -2.48, "optB88-vdW": -2.62, "RPBE": 0.37}, "agreement": "The slab's 3 methods with dispersion agree on the sign, and span 0.51 eV, or 17% of r²SCAN+rVV10's value. RPBE, without dispersion, has the opposite sign to r²SCAN+rVV10."}], "notes": ["In optB88-vdW the atoms' moments differ much from r²SCAN+rVV10's in the clean slab, the cell with 1 molecule, the cell with 2 molecules, the cell with 3 molecules and the layer with a hole.", "In rev-vdW-DF2 the atoms' moments differ much from r²SCAN+rVV10's in the clean slab, the cell with 1 molecule, the cell with 2 molecules, the cell with 3 molecules and the layer with a hole.", "In RPBE the atoms' moments differ much from r²SCAN+rVV10's in the clean slab, the cell with 1 molecule, the cell with 3 molecules and the layer with a hole."], "structure": {"about": "The full layer as r²SCAN+rVV10 relaxed it, in Å, without the hydrogens on carbon. The vacuum lies along +z.", "cell_in_the_plane": [[12.41, 0.0], [0.0, 12.41]], "molecules": ["Si 3.05 9.33 12.22; C -0.66 10.97 13.64; C 0.49 9.99 13.52; C 1.69 10.49 12.71; C 1.98 6.90 13.30; O 1.91 7.88 12.29; C 4.57 11.50 13.39; O 4.35 10.60 12.31; C 5.35 8.27 13.48; O 4.32 8.14 12.50", "Si 9.36 3.07 12.22; C 11.66 2.25 14.98; C 11.92 2.21 13.47; C 10.68 1.86 12.66; C 10.43 5.51 13.27; O 10.53 4.48 12.30; C 7.81 0.92 13.42; O 8.03 1.78 12.31; C 7.05 4.13 13.48; O 8.10 4.27 12.51"], "atoms_of_the_face_that_they_are_bonded_to": "Ta 4.81 7.66 10.31; Ta 4.79 10.91 10.25; Ta 7.62 4.80 10.31; Ta 7.64 1.44 10.25; Ta 10.99 4.71 10.25; Ta 11.00 1.54 10.36; Ta 1.48 7.61 10.24; Ta 1.39 10.93 10.39; N 9.27 3.12 10.45; N 3.12 9.28 10.45"}, "notes_on_the_results": {"doubts": ["The program warned of the clean slab (uncompensated moments).", "The single point of the cell with 2 molecules lies 0.07 eV below its relaxation's last energy, so the two are in unlike electronic states."]}, "run_times": ["search for a layer's packing with the learned potential PET-MAD and D3(BJ), 4 runs (121 to 196 atoms): 408 to 701 s each on 32 vCPUs (AMD EPYC).", "r²SCAN+rVV10 relaxation, with the learned potential PET-MAD choosing the steps, 3 runs (96 to 121 atoms): 191 to 4,882 s each on 16 vCPUs (Intel Xeon).", "r²SCAN+rVV10 single point, with a search for lower electronic states, 6 runs (96 to 171 atoms): 3,159 to 7,927 s each on 32 vCPUs (AMD EPYC, Intel Xeon).", "anneals by molecular dynamics, and relaxations with a learned potential, and not DFT, 3 runs (121 to 171 atoms): 57 to 77 s each on one shared H100.", "r²SCAN+rVV10 start of a relaxation, with the learned potential PET-MAD choosing the steps, 15 runs (121 to 171 atoms): 580 to 1,773 s each on 16 vCPUs (AMD EPYC, Intel Xeon).", "r²SCAN+rVV10 relaxation of a molecule in the DFT code, with the learned potential PET-MAD choosing the steps, 2 runs (2 to 26 atoms): 11 to 137 s each on 8 vCPUs (AMD EPYC, Intel Xeon).", "r²SCAN+rVV10 single point of a molecule in the DFT code, with a search for lower electronic states, 2 runs (2 to 26 atoms): 20 to 79 s each on 8 vCPUs (AMD EPYC).", "search for a layer's weakest molecule with the learned potential PET-MAD and D3(BJ) (146 atoms): 49 s on 16 vCPUs (Intel Xeon).", "rev-vdW-DF2 single point, with a search for lower electronic states, 4 runs (96 to 171 atoms): 403 to 1,045 s each on 32 vCPUs (AMD EPYC, Intel Xeon).", "optB88-vdW single point, with a search for lower electronic states, 4 runs (96 to 171 atoms): 516 to 1,579 s each on 32 vCPUs (AMD EPYC, Intel Xeon).", "RPBE single point, with a search for lower electronic states, 4 runs (96 to 171 atoms): 573 to 2,109 s each on 32 vCPUs (AMD EPYC, Intel Xeon).", "rev-vdW-DF2 single point of a molecule in the DFT code, with a search for lower electronic states, 2 runs (2 to 26 atoms): 18 to 47 s each on 8 vCPUs (AMD EPYC).", "optB88-vdW single point of a molecule in the DFT code, with a search for lower electronic states, 2 runs (2 to 26 atoms): 16 to 48 s each on 8 vCPUs (AMD EPYC, Intel Xeon).", "RPBE single point of a molecule in the DFT code, with a search for lower electronic states, 2 runs (2 to 26 atoms): 9 to 44 s each on 8 vCPUs (AMD EPYC)."]}